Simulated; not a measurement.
{"formula": "LaS2", "space_group": "Pnma", "property": "phonon spectrum", "method": {"name": "harmonic phonons by finite displacements in r²SCAN", "program": "The DFT code for the forces and phonopy 4.13 for the interpolation, with our own scripts for the force constants and sums", "known_error": "In our tests of r²SCAN on insulators without moments, the highest optical frequency at Γ, without any longitudinal shift, was typically 1.3% from the measured one (91 crystals) and the entropy at 298 K 1.2% (62), with nine in ten within about 6 and 4%, but one soft polar mode was 30% too low."}, "notes": ["The force constants are from frozen waves at 8 distinct wavevectors, on a superlattice that is at least 8 Å across.", "The LO–TO splitting is from Born charges and ε∞ found by perturbation theory with r²SCAN.", "The optical frequencies at Γ are without the shift of the longitudinal modes.", "On a superlattice under 10 Å across the displacements may be off by 5% or more, since it has few of the long waves on which they rest.", "The sums over the modes are given whether or not the crystal survives to each temperature, and leave out anharmonicity and thermal expansion.", "An instability between the calculated wavevectors could be missed, as could a weak one to a uniform strain.", "The Debye temperature is that of a Debye spectrum with the same mean frequency, and can lie far from the usual one, which rests on the sound waves.", "The dispersion's lines are in the reciprocal axes of the conventional cell, and run from Γ up to the wave that doubles the primitive cell. A point with * is interpolated, which is least sure for the lowest branches, and can make a real mode imaginary. At ζ = 0 the longitudinal modes have their shift for that direction. On a superlattice under 10 Å across, a low mode with * can be off by half or more, as one was in our test of HfVGe.", "Wavevectors q are in the reciprocal axes of the conventional cell."], "values": {"has_imaginary_modes": false, "highest_frequency_cm-1": 447, "optical_frequencies_at_gamma_cm-1": [46, 49, 52, 53, 67, 73, 78, 79, 82, 83, 84, 88, 90, 92, 101, 102, 121, 123, 133, 137, 145, 146, 152, 154, 155, 155, 156, 157, 157, 165, 168, 169, 171, 172, 175, 182, 187, 189, 197, 204, 217, 218, 220, 225, 226, 231, 236, 236, 238, 244, 249, 254, 255, 259, 260, 261, 261, 263, 278, 278, 279, 282, 282, 285, 287, 434, 434, 444, 444], "highest_longitudinal_frequency_at_gamma_cm-1": 447, "frequencies_at_zone_boundary_cm-1": {"q = (0, 1/2, 0)": [26, 26, 27, 27, 54, 54, 64, 64, 68, 68, 79, 79, 85, 85, 86, 86, 90, 90, 121, 121, 130, 130, 139, 139, 150, 150, 153, 153, 156, 156, 161, 161, 162, 162, 170, 170, 178, 178, 180, 180, 202, 202, 217, 217, 226, 226, 226, 226, 236, 236, 241, 241, 254, 254, 254, 254, 260, 260, 261, 261, 277, 277, 280, 280, 286, 286, 287, 287, 434, 434, 444, 444], "q = (1/2, 0, 0)": [51, 51, 54, 54, 63, 63, 66, 66, 77, 77, 81, 81, 87, 87, 99, 99, 118, 118, 118, 118, 122, 122, 126, 126, 142, 142, 146, 146, 155, 155, 158, 158, 166, 166, 170, 170, 174, 174, 187, 187, 193, 193, 207, 207, 222, 222, 224, 224, 230, 230, 242, 242, 254, 254, 257, 257, 257, 257, 266, 266, 279, 279, 280, 280, 285, 285, 285, 285, 438, 438, 439, 439], "q = (1/2, 1/2, 0)": [55, 55, 55, 55, 64, 64, 64, 64, 74, 74, 74, 74, 98, 98, 98, 98, 114, 114, 114, 114, 126, 126, 126, 126, 144, 144, 144, 144, 156, 156, 156, 156, 170, 170, 170, 170, 176, 176, 176, 176, 203, 203, 203, 203, 222, 222, 222, 222, 237, 237, 237, 237, 256, 256, 256, 256, 262, 262, 262, 262, 279, 279, 279, 279, 286, 286, 286, 286, 439, 439, 439, 439], "q = (0, 0, 1/2)": [78, 78, 79, 79, 83, 83, 90, 90, 91, 91, 94, 94, 106, 106, 110, 110, 111, 111, 118, 118, 119, 119, 134, 134, 145, 145, 150, 150, 156, 156, 159, 159, 176, 176, 177, 177, 186, 186, 188, 188, 203, 203, 203, 203, 217, 217, 220, 220, 224, 224, 234, 234, 235, 235, 237, 237, 238, 238, 241, 241, 261, 261, 277, 277, 280, 280, 286, 286, 433, 433, 438, 438], "q = (0, 1/2, 1/2)": [78, 78, 80, 80, 81, 81, 87, 87, 92, 92, 96, 96, 106, 106, 110, 110, 113, 113, 114, 114, 119, 119, 134, 134, 148, 148, 150, 150, 155, 155, 158, 158, 176, 176, 179, 179, 179, 179, 196, 196, 200, 200, 204, 204, 217, 217, 220, 220, 227, 227, 230, 230, 236, 236, 238, 238, 239, 239, 240, 240, 260, 260, 277, 277, 280, 280, 285, 285, 433, 433, 438, 438], "q = (1/2, 0, 1/2)": [79, 79, 86, 86, 88, 88, 90, 90, 93, 93, 99, 99, 100, 100, 101, 101, 116, 116, 119, 119, 126, 126, 135, 135, 141, 141, 148, 148, 154, 154, 164, 164, 173, 173, 186, 186, 191, 191, 192, 192, 192, 192, 199, 199, 219, 219, 220, 220, 226, 226, 227, 227, 230, 230, 236, 236, 249, 249, 258, 258, 261, 261, 267, 267, 276, 276, 279, 279, 436, 436, 437, 437], "q = (1/2, 1/2, 1/2)": [82, 82, 82, 82, 89, 89, 89, 89, 95, 95, 95, 95, 101, 101, 101, 101, 117, 117, 117, 117, 129, 129, 129, 129, 146, 146, 146, 146, 158, 158, 158, 158, 180, 180, 180, 180, 189, 189, 189, 189, 198, 198, 198, 198, 219, 219, 219, 219, 227, 227, 227, 227, 232, 232, 232, 232, 253, 253, 253, 253, 265, 265, 265, 265, 278, 278, 278, 278, 437, 437, 437, 437]}, "dispersion_cm-1": {"(ζ, 0, 0)": {"ζ = 0": [0, 0, 0, 46, 49, 52, 53, 67, 73, 78, 79, 82, 83, 84, 88, 90, 92, 102, 102, 121, 126, 133, 137, 145, 147, 152, 154, 155, 155, 156, 157, 165, 168, 169, 171, 172, 175, 182, 187, 189, 190, 197, 204, 217, 218, 220, 225, 231, 236, 236, 238, 244, 249, 249, 255, 259, 260, 261, 261, 263, 278, 279, 279, 280, 282, 282, 285, 287, 434, 434, 444, 447], "ζ = 1/4*": [27, 31, 51, 52, 58, 61, 66, 66, 75, 76, 76, 81, 82, 86, 88, 90, 100, 102, 108, 127, 132, 133, 134, 139, 143, 147, 147, 152, 154, 155, 157, 160, 166, 169, 170, 172, 173, 179, 187, 188, 191, 195, 205, 214, 216, 220, 223, 232, 232, 236, 238, 244, 251, 251, 255, 258, 260, 262, 262, 266, 277, 280, 281, 281, 281, 283, 284, 287, 435, 436, 443, 444], "ζ = 1/2": [51, 51, 54, 54, 63, 63, 66, 66, 77, 77, 81, 81, 87, 87, 99, 99, 118, 118, 118, 118, 122, 122, 126, 126, 142, 142, 146, 146, 155, 155, 158, 158, 166, 166, 170, 170, 174, 174, 187, 187, 193, 193, 207, 207, 222, 222, 224, 224, 230, 230, 242, 242, 254, 254, 257, 257, 257, 257, 266, 266, 279, 279, 280, 280, 285, 285, 285, 285, 438, 438, 439, 439]}, "(0, ζ, 0)": {"ζ = 0": [0, 0, 0, 46, 49, 52, 53, 67, 73, 78, 79, 82, 83, 86, 88, 90, 92, 101, 102, 121, 123, 133, 137, 145, 147, 152, 154, 155, 155, 156, 157, 157, 165, 168, 169, 171, 172, 175, 182, 189, 197, 204, 217, 218, 220, 225, 226, 231, 236, 236, 238, 244, 249, 254, 255, 256, 259, 260, 261, 263, 276, 279, 279, 282, 282, 285, 287, 288, 434, 434, 444, 444], "ζ = 1/4*": [13, 14, 28, 38, 39, 59, 60, 66, 72, 77, 78, 81, 83, 84, 86, 88, 89, 92, 117, 121, 124, 132, 137, 143, 148, 152, 153, 155, 156, 157, 158, 158, 164, 166, 169, 171, 174, 176, 181, 185, 199, 204, 217, 218, 222, 225, 226, 230, 236, 236, 239, 243, 250, 254, 255, 257, 257, 260, 262, 262, 276, 278, 279, 281, 284, 285, 287, 288, 434, 434, 444, 444], "ζ = 1/2": [26, 26, 27, 27, 54, 54, 64, 64, 68, 68, 79, 79, 85, 85, 86, 86, 90, 90, 121, 121, 130, 130, 139, 139, 150, 150, 153, 153, 156, 156, 161, 161, 162, 162, 170, 170, 178, 178, 180, 180, 202, 202, 217, 217, 226, 226, 226, 226, 236, 236, 241, 241, 254, 254, 254, 254, 260, 260, 261, 261, 277, 277, 280, 280, 286, 286, 287, 287, 434, 434, 444, 444]}, "(0, 0, ζ)": {"ζ = 0": [0, 0, 0, 46, 49, 52, 53, 67, 73, 78, 79, 82, 83, 84, 88, 90, 96, 101, 102, 121, 123, 133, 138, 145, 147, 152, 154, 155, 156, 157, 157, 162, 168, 169, 171, 172, 172, 175, 187, 189, 197, 204, 212, 217, 220, 225, 226, 231, 236, 236, 238, 244, 246, 249, 254, 255, 259, 260, 261, 261, 263, 278, 279, 282, 282, 285, 287, 299, 434, 435, 444, 444], "ζ = 1/4*": [47, 51, 63, 65, 71, 72, 76, 82, 83, 86, 89, 90, 91, 93, 101, 102, 116, 120, 125, 126, 126, 129, 135, 139, 140, 142, 148, 151, 155, 157, 159, 161, 165, 166, 169, 170, 176, 179, 186, 186, 188, 200, 205, 209, 218, 222, 226, 230, 234, 234, 236, 237, 240, 244, 244, 246, 251, 253, 254, 259, 259, 260, 277, 277, 280, 284, 286, 293, 433, 433, 442, 442], "ζ = 1/2": [78, 78, 79, 79, 83, 83, 90, 90, 91, 91, 94, 94, 106, 106, 110, 110, 111, 111, 118, 118, 119, 119, 134, 134, 145, 145, 150, 150, 156, 156, 159, 159, 176, 176, 177, 177, 186, 186, 188, 188, 203, 203, 203, 203, 217, 217, 220, 220, 224, 224, 234, 234, 235, 235, 237, 237, 238, 238, 241, 241, 261, 261, 277, 277, 280, 280, 286, 286, 433, 433, 438, 438]}}, "density_of_states": {"bin_width_cm-1": 25, "percent_of_modes": [0, 1, 5, 14, 8, 9, 11, 9, 8, 12, 9, 8, 0, 0, 0, 0, 0, 6]}, "mean_frequency_cm-1": 187, "mean_frequency_by_element_cm-1": {"La": 111, "S": 225}, "debye_temperature_of_the_mean_frequency_K": 360, "widest_gap_cm-1": 134, "branch_groups": [{"branches": 68, "range_cm-1": [0, 299], "kinetic_energy_percent": {"S": 65, "La": 35}}, {"branches": 4, "range_cm-1": [433, 447], "kinetic_energy_percent": {"S": 100}}], "zero_point_energy_meV_per_atom": 34.9, "vibrational_free_energy_meV_per_atom": {"50 K": 34, "100 K": 31, "200 K": 14, "298 K": -14, "600 K": -142, "1000 K": -370}, "vibrational_entropy_J_per_K_mol_atoms": {"50 K": 2.9, "100 K": 10.1, "200 K": 22.7, "298 K": 31.5, "600 K": 48.2, "1000 K": 60.8}, "isochoric_heat_capacity_J_per_K_mol_atoms": {"50 K": 6.3, "100 K": 14.6, "200 K": 21.1, "298 K": 23.0, "600 K": 24.4, "1000 K": 24.8}, "isochoric_specific_heat_at_298_K_J_per_g_K": 0.34, "mean_on_site_force_constant_N_per_m": {"La": 119, "S": 109}, "rms_displacement_along_one_axis_at_298_K_Å": {"La": 0.083, "S": 0.091}, "rms_displacement_along_one_axis_at_0_K_Å": {"La": 0.036, "S": 0.052}, "rms_displacement_by_axis_at_298_K_Å": {"La": {"a": 0.08, "b": 0.085, "c": 0.083}, "S": {"a": 0.091, "b": 0.088, "c": 0.095}}}, "structure": {"cell": {"a": 8.185, "b": 16.42, "c": 4.165}, "sites": [["La", "8d", 0.1301, 0.1116, 0.2161], ["S", "4c", 0.0995, 0.25, 0.6591], ["S", "4c", 0.3939, 0.25, 0.1432], ["S", "8d", 0.1255, 0.5672, 0.2378]], "relaxed_in": "r²SCAN", "starting_structure": "a calculated one from the Materials Project"}, "ground_state": {"method": "r²SCAN", "program": "dft", "energy_above_hull_meV_per_atom": 0, "magnetic_order": "none"}, "notes_on_the_results": {"notes": ["The zone's boundary is listed only where a wave doubles the cell. The softest mode there has 71% of its kinetic energy on La and 29% on S, and moves the atoms mostly along c.", "The remaining notes are on the crystal's structure and ground state.", "The crystal's relaxation began in space group Pna2_1 with 24 atoms in the primitive cell, and ended within 0.03 Å of the higher symmetry of space group Pnma.", "At its size, the gap in r²SCAN is typically 20 to 40% too narrow, by our tests, and can be under half the real one."]}, "run_times": {"this_property": ["r²SCAN single point, 89 runs: from 22 s (24 atoms, 96 k-points) to 1.7 min (48 atoms, 48 k-points) on 16 vCPUs (AMD EPYC), summing to 1.7 h.", "r²SCAN DFPT permittivity and Born charges with their ground state (24 atoms, 40 k-points, further k-points of its own for the field's response): 85 s on 16 vCPUs (AMD EPYC).", "phonopy, phonon spectrum and thermal properties from given force constants (24 atoms): 8 s on 4 vCPUs (Intel Xeon).", "phonopy, phonon density of states from given force constants (24 atoms): 2 s on 4 vCPUs (Intel Xeon).", "phonopy, phonon dispersion from given force constants (24 atoms): 2 s on 4 vCPUs (Intel Xeon).", "Together these used 28 vCPU-hours."]}}